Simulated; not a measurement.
{"formula": "TiFeC", "space_group": "P-62m", "property": "relaxed structure and formation energy", "method": {"name": "r²SCAN", "program": "dft", "known_error": "On magnetic metals in our tests, it missed measured formation enthalpies by 0.08 eV per atom and volumes by 2% on average. Its competing phases and elements may have used any of our builds. Put on one zero, their energies agreed within 0.13 meV per atom in nine of ten, but about one magnetic run in fifty ended in another state."}, "notes": ["A learned potential took the relaxation's first steps, and DFT finished it. No distortion of lower symmetry was looked for, except any that an order of spins or orbitals brings, so the crystal may be unstable against one.", "The hull is built from a list of measured and predicted phases of these elements, in the same method. Most of those were relaxed by a learned potential and then loosely by DFT, which in a few left the potential's cell as it was.", "In our tests the cohesive energies of 22 transition metals missed by 0.4 eV per atom on average, and a compound carries its elements' errors in proportion.", "The states at the Fermi level are averaged over about 0.1 eV.", "A label such as C1 counts that element's sites, in the structure's order.", "Our list of phases has no other structure of this formula, so none was compared.", "r²SCAN puts the magnetic metals Cr, Fe and Co too low in energy beside many of their compounds, so one that has been made can seem unstable, most of all where that element is among its competing phases. In our tests, the formation energies of CoSb, Co₂P, Zr₂Co, HfCo₂, FeGe, FeSi and Cr₃Si lay about 0.1 to 0.2 eV per atom above measured ones, but those of Pt's alloys with Cr or Fe (CrPt₃, FePt, FePt₃ and Fe₃Pt) lay about as far below.", "A non-collinear magnetic order, of which none was calculated, may be lower.", "r²SCAN can give a metal moments that are too large, or that the real one lacks, and can choose the wrong order."], "values": {"formation_energy_eV_per_atom": -0.393, "energy_above_hull_meV_per_atom": 260, "cohesive_energy_eV_per_atom": 6.05, "band_gap_eV": 0.0, "states_at_fermi_level_per_eV_per_atom": 0.44, "unenhanced_sommerfeld_coefficient_mJ_per_K2_per_mol_of_atoms": 1.04, "density_g_per_cm3": 6.69, "volume_Å3_per_atom": 9.58, "magnetic_order": "antiferromagnetic", "kind_of_order_is_decided_in_this_method": true, "net_moment_μB_per_formula_unit": 0.0, "dimensions_of_bonding": 3, "is_polar": false, "nearest_neighbours_Å": {"Fe–C": 2.06, "Ti–C": 2.3}, "neighbours": {"Ti": "5 C (4 at 2.30 and 1 at 2.35 Å), 6 Fe (2 at 2.49 and 4 at 2.55 Å) and 6 Ti (4 at 3.00 and 2 at 3.03 Å)", "Fe": "4 C (2 at 2.06 and 2 at 2.21 Å), 2 Fe at 2.43 Å and 6 Ti (2 at 2.49 and 4 at 2.55 Å) [FeC₄ tetrahedron, angles 95 to 117°]", "C1": "6 Fe at 2.06 Å and 3 Ti at 2.35 Å [CFe₆Ti₃ tricapped trigonal prism]", "C2": "3 Fe at 2.21 Å and 6 Ti at 2.30 Å"}, "lowest_mixture_of_other_formulas": [{"formula": "TiC", "space_group": "Fm-3m", "share_of_atoms": 0.667, "formation_energy_eV_per_atom": -0.98, "structure_is_from": "the Materials Project"}, {"formula": "Fe", "share_of_atoms": 0.333}], "energy_above_that_mixture_meV_per_atom": 260}, "structure": {"cell": {"a": 5.729, "c": 3.033}, "sites": [["Ti", "3f", 0.4109, 0, 0], ["Fe", "3g", 0.7554, 0, 0.5], ["C", "1a", 0, 0, 0], ["C", "2d", "1/3", "2/3", 0.5]], "relaxed_in": "r²SCAN", "before_relaxation": {"source": "a calculated one from the Open Quantum Materials Database", "space_group": "P-62m", "cell": {"a": 5.696, "c": 3.056}, "sites": [["Ti", "3f", 0.413, 0, 0], ["Fe", "3g", 0.7577, 0, 0.5], ["C", "1a", 0, 0, 0], ["C", "2d", "1/3", "2/3", 0.5]]}}, "notes_on_the_results": {"notes": ["Through its 5 C, Ti shares edges with 6 Ti and 6 Fe, and corners with 10 Ti (Ti–C–Ti 120 to 136°) and 6 Fe. Through its 4 C, Fe shares edges with 6 Ti and 2 Fe, and corners with 6 Ti and 10 Fe (Fe–C–Fe 95 to 140°).", "The formation energy is relative to ω-Ti (lower in r²SCAN than its usual form), ferromagnetic bcc Fe and graphite."]}, "run_times": {"relaxation_and_ground_state": ["The learned potential PET-OMat, first guess at the structure, which DFT may not use (9 atoms): 15 s on 4 vCPUs (AMD EPYC).", "r²SCAN single point, 10 runs: from 9 s (9 atoms, 432 k-points, light settings) to 75 s (9 atoms, 1,296 k-points, spin-polarised) on 4 vCPUs, summing to 5.4 min.", "r²SCAN single point, 12 runs (spin-polarised): from 10 s (18 atoms, 216 k-points, light settings) to 60 s (18 atoms, 800 k-points) on 16 vCPUs, summing to 5.6 min.", "r²SCAN relaxation, 6 runs (spin-polarised): from 9 s (9 atoms, 588 k-points, 6 steps) to 52 s (18 atoms, 240 k-points, 6 steps) on 16 vCPUs, summing to 2.0 min.", "r²SCAN single point, 3 runs (spin-polarised, light settings): from 27 s (9 atoms, 396 k-points) to 63 s (18 atoms, 6×6×6 k-mesh) on 4 vCPUs (AMD EPYC), summing to 2.1 min.", "r²SCAN single point (18 atoms, 216 k-points, spin-polarised, light settings): 2.4 min on 16 vCPUs (AMD EPYC).", "r²SCAN relaxation, with its SCF unconverged (18 atoms, 240 k-points, spin-polarised): 5.5 min on 16 vCPUs (Intel Xeon).", "r²SCAN relaxation (18 atoms, 240 k-points, spin-polarised, 6 steps): 14 min on 16 vCPUs (AMD EPYC).", "r²SCAN single point with band energies (18 atoms, 800 k-points, bands at 246 k-points, spin-polarised): 89 s on 16 vCPUs (Intel Xeon).", "Together these used 8.8 vCPU-hours."]}}